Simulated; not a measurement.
{"material": "amorphous Nb₀.₉Ti₀.₁O₂.₄₅ on SiGe", "family": "amorphous insulators on silicon, germanium and other cubic channels", "design": {"channel": "SiGe", "host": "Nb", "guest": "Ti", "share": 0.1, "nitrogen": 0}, "what": "one periodic stack of amorphous Nb₀.₉Ti₀.₁O₂.₄₅ and SiGe(001), with two interfaces", "formula": "Nb30Ti3Ge44O97Si44", "method": "A stack is periodic, with two abrupt interfaces on SiGe(001), and has no native oxide, interlayer, hydrogen or fixed charge. The insulator has just enough extra anions to take the electrons of the faces' cut bonds. The channel is an unstrained, ordered cell of eight atoms, and not a random alloy. The insulator was melted and quenched between the faces by the learned potential PET-MAD, with every mass set to 25 u, under restraints that keep the channel whole, its back bonds free of anions, the anions apart and the film unpolarised. Then r²SCAN relaxed it for up to about eight steps at one k-point, with the channel's inner planes held, and lined up the two sides by the potentials at their atoms. The insulator's edges are medians over 6 cells of the glass alone, which PET-MAD quenched and r²SCAN relaxed. They are from PBE0 with 1/ε∞ of exact exchange, in one snapshot of PET-MAD's zero-point and 300 K vibrations. The channel's edges are HSE06's at r²SCAN's lattice, with the valence edge raised as spin–orbit coupling raises r²SCAN's. The code is our DFT code, but for the channel's lattice and spin–orbit shift and the glass's ε∞, which are VASP's.", "check_against_measurements": {"summary": "This method failed its check, against internal photoemission from one group on 12 channels and photoemission from seven groups on silicon. Between channels, a change in the insulator's conduction edge over the channel's valence edge was 0.68 eV off (root mean square), where 0.5 was allowed and predicting no change gives 0.70. A change of insulator was 0.69 eV off for electrons, against 0.64, and 0.87 for holes, against 0.92. Without silica, both were about twice as far off as predicting no change. Against internal photoemission, the conduction edges of insulators other than silica lay 0.5 eV too low on silicon, on average, and 0.5 eV too high on germanium. Barriers for holes were 0.7 eV too high on average, and Al₂O₃'s and HfO₂'s on silicon 0.9 to 2.3 eV too high. Nine of the alloy channels weren't compared, SiGe among them. The channel's gap, which the barrier for electrons subtracts, is unchecked, as are the density, the permittivity and the bonds.", "properties": {}}, "caveats": ["The potential feels no long-range field, and it sets where the ions near the interface end up, and so the interface's dipole. Melting eight pairs again in r²SCAN moved their mean barriers by up to 0.7 eV, and the standard errors leave that out.", "A stack has a gap if r²SCAN gives it over 0.3 eV at its one k-point. The others are averaged in, and the mean is unsound if they are the majority.", "By our own rule, a cell is partly crystallised if its cations' strongest Bragg peak is over half a perfect crystal's. Glassy ones have 0.15 to 0.4 of it, and some lie between.", "The hybrid's gaps of these glasses can miss those of real films by about 2 eV either way. Silica's is 9.9 eV against a measured 8.9 (Afanas'ev and Stesmans, 2000)."], "this_stack": {"electron_barrier_ev": 0.03, "hole_barrier_ev": 4.492, "r2scan_gap_at_one_k_point_ev": 0.041}, "mean_of_all_stacks": {"electron_barrier_ev": 0.386, "hole_barrier_ev": 4.137, "percent_with_a_gap": 60.0}, "partly_crystallised": false, "strongest_bragg_peak_of_the_cations": 0.289, "mean_atom_of_the_channel_faces": {"bonds_to_insulator_anions": 2.062, "bonds_to_insulator_cations": 0.0, "bonds_along_the_face": 0.0, "share_with_under_four_bonds": 0.0}, "largest_force_left_ev_angstrom": 0.388, "quench_ps": 13.8, "structure_from_learned_potential": {"lattice_angstrom": [[11.106, 0.0, 0.0], [0.0, 11.106, 0.0], [0.0, 0.0, 37.853]], "sites_fractional": [["Si", 0.018, 0.0346, 0.3698], ["Ge", 0.2267, 0.2431, 0.367], ["Si", 0.9894, 0.47, 0.3699], ["Ge", 0.2756, 0.7658, 0.3647], ["Si", 0.4882, 0.9658, 0.3694], ["Ge", 0.7788, 0.2661, 0.3664], ["Si", 0.5135, 0.5306, 0.3699], ["Ge", 0.7228, 0.7387, 0.3663], ["Si", 0.1162, 0.375, 0.3278], ["Ge", 0.3854, 0.1232, 0.3352], ["Si", 0.1181, 0.882, 0.3342], ["Ge", 0.3861, 0.6261, 0.3273], ["Si", 0.6198, 0.3794, 0.335], ["Ge", 0.888, 0.1292, 0.3275], ["Si", 0.6149, 0.8724, 0.327], ["Ge", 0.8833, 0.6234, 0.3351], ["Si", 0.0044, 0.2513, 0.2907], ["Ge", 0.2487, 0.0034, 0.2961], ["Si", 0.0032, 0.7509, 0.2963], ["Ge", 0.2475, 0.5017, 0.2938], ["Si", 0.5044, 0.251, 0.2964], ["Ge", 0.7484, 0.0024, 0.2941], ["Si", 0.5027, 0.7493, 0.2905], ["Ge", 0.7481, 0.5021, 0.2963], ["Si", 0.1223, 0.125, 0.2567], ["Ge", 0.3778, 0.375, 0.2567], ["Si", 0.1223, 0.625, 0.2567], ["Ge", 0.3778, 0.875, 0.2567], ["Si", 0.6223, 0.125, 0.2567], ["Ge", 0.8778, 0.375, 0.2567], ["Si", 0.6223, 0.625, 0.2567], ["Ge", 0.8778, 0.875, 0.2567], ["Si", 0.0027, 0.0, 0.2201], ["Ge", 0.2472, 0.25, 0.2201], ["Si", 0.0027, 0.5, 0.2201], ["Ge", 0.2472, 0.75, 0.2201], ["Si", 0.5027, 0.0, 0.2201], ["Ge", 0.7472, 0.25, 0.2201], ["Si", 0.5027, 0.5, 0.2201], ["Ge", 0.7472, 0.75, 0.2201], ["Si", 0.1223, 0.375, 0.1834], ["Ge", 0.3778, 0.125, 0.1834], ["Si", 0.1223, 0.875, 0.1834], ["Ge", 0.3778, 0.625, 0.1834], ["Si", 0.6223, 0.375, 0.1834], ["Ge", 0.8778, 0.125, 0.1834], ["Si", 0.6223, 0.875, 0.1834], ["Ge", 0.8778, 0.625, 0.1834], ["Si", 0.0027, 0.25, 0.1467], ["Ge", 0.2472, 0.0, 0.1467], ["Si", 0.0027, 0.75, 0.1467], ["Ge", 0.2472, 0.5, 0.1467], ["Si", 0.5027, 0.25, 0.1467], ["Ge", 0.7472, 0.0, 0.1467], ["Si", 0.5027, 0.75, 0.1467], ["Ge", 0.7472, 0.5, 0.1467], ["Si", 0.1223, 0.125, 0.11], ["Ge", 0.3778, 0.375, 0.11], ["Si", 0.1223, 0.625, 0.11], ["Ge", 0.3778, 0.875, 0.11], ["Si", 0.6223, 0.125, 0.11], ["Ge", 0.8778, 0.375, 0.11], ["Si", 0.6223, 0.625, 0.11], ["Ge", 0.8778, 0.875, 0.11], ["Si", 0.0001, 0.0032, 0.0746], ["Ge", 0.248, 0.2506, 0.0737], ["Si", 0.9973, 0.5043, 0.072], ["Ge", 0.2458, 0.7522, 0.0731], ["Si", 0.5043, 0.0009, 0.0725], ["Ge", 0.7468, 0.2494, 0.0726], ["Si", 0.4984, 0.5031, 0.0753], ["Ge", 0.7483, 0.7501, 0.0706], ["Si", 0.1254, 0.3795, 0.0382], ["Ge", 0.3795, 0.1266, 0.0373], ["Si", 0.1075, 0.8707, 0.0385], ["Ge", 0.3841, 0.6315, 0.0381], ["Si", 0.6038, 0.3682, 0.0409], ["Ge", 0.8889, 0.1314, 0.0363], ["Si", 0.6206, 0.8803, 0.0339], ["Ge", 0.8744, 0.6231, 0.031], ["Si", 0.0366, 0.2394, 0.0001], ["Ge", 0.2256, 0.0118, 0.0061], ["Si", 0.0277, 0.7313, 0.996], ["Ge", 0.2431, 0.5178, 0.0029], ["Si", 0.444, 0.2411, 0.9881], ["Ge", 0.7662, 0.0002, 0.9986], ["Si", 0.5233, 0.7276, 0.9998], ["Ge", 0.7101, 0.5013, 0.0025], ["O", 0.3748, 0.2077, 0.9505], ["O", 0.2493, 0.5235, 0.4687], ["O", 0.7255, 0.5769, 0.7801], ["O", 0.9015, 0.7539, 0.6491], ["O", 0.3212, 0.6758, 0.5493], ["O", 0.7518, 0.8276, 0.403], ["Nb", 0.6958, 0.0562, 0.7106], ["O", 0.0774, 0.8523, 0.6958], ["O", 0.2907, 0.5391, 0.6232], ["O", 0.2841, 0.8151, 0.9038], ["Nb", 0.5969, 0.9356, 0.7978], ["O", 0.7345, 0.3461, 0.7777], ["O", 0.1845, 0.3721, 0.6872], ["O", 0.725, 0.6811, 0.7069], ["O", 0.7629, 0.5805, 0.8674], ["O", 0.6186, 0.6254, 0.9877], ["O", 0.9007, 0.7363, 0.8974], ["O", 0.1199, 0.6777, 0.8556], ["O", 0.1458, 0.7606, 0.6122], ["Nb", 0.8752, 0.2929, 0.7531], ["O", 0.2193, 0.3582, 0.7607], ["O", 0.25, 0.5002, 0.9552], ["O", 0.1224, 0.1292, 0.382], ["O", 0.6936, 0.9405, 0.673], ["Nb", 0.4526, 0.3933, 0.8538], ["O", 0.7628, 0.1517, 0.8609], ["O", 0.5173, 0.9617, 0.9111], ["Nb", 0.7068, 0.252, 0.9455], ["O", 0.4553, 0.78, 0.9648], ["Nb", 0.2906, 0.6876, 0.8464], ["O", 0.2089, 0.0918, 0.7503], ["Nb", 0.2639, 0.9791, 0.7846], ["O", 0.5036, 0.7508, 0.7188], ["O", 0.7716, 0.9543, 0.9015], ["Nb", 0.9019, 0.8815, 0.927], ["O", 0.026, 0.2152, 0.8723], ["O", 0.9427, 0.2215, 0.7938], ["O", 0.2282, 0.8549, 0.8248], ["O", 0.4222, 0.0045, 0.7917], ["O", 0.021, 0.7792, 0.956], ["Nb", 0.9456, 0.574, 0.7816], ["O", 0.1925, 0.3172, 0.9087], ["O", 0.2562, 0.9551, 0.9629], ["O", 0.3663, 0.252, 0.8594], ["O", 0.6078, 0.1934, 0.9099], ["O", 0.4029, 0.4122, 0.8026], ["Nb", 0.25, 0.5075, 0.4177], ["O", 0.31, 0.6397, 0.7987], ["Nb", 0.0541, 0.8429, 0.8339], ["Nb", 0.2235, 0.6363, 0.5889], ["Nb", 0.4824, 0.29, 0.7025], ["O", 0.9187, 0.4551, 0.7455], ["O", 0.9377, 0.721, 0.8212], ["Nb", 0.1836, 0.245, 0.7284], ["O", 0.2856, 0.8421, 0.7532], ["O", 0.5104, 0.7887, 0.7838], ["O", 0.5875, 0.2258, 0.9837], ["O", 0.1195, 0.61, 0.6686], ["Nb", 0.5956, 0.442, 0.7877], ["O", 0.0196, 0.2347, 0.7241], ["Nb", 0.6478, 0.7012, 0.7517], ["Nb", 0.7354, 0.7741, 0.6645], ["Nb", 0.265, 0.5066, 0.6763], ["Nb", 0.3303, 0.3683, 0.9351], ["O", 0.7299, 0.4137, 0.9634], ["O", 0.4256, 0.4246, 0.6764], ["O", 0.3804, 0.8752, 0.3815], ["Nb", 0.1784, 0.9519, 0.9186], ["O", 0.1075, 0.5568, 0.7818], ["O", 0.0814, 0.509, 0.4016], ["O", 0.4193, 0.4998, 0.4019], ["Nb", 0.4574, 0.8135, 0.9155], ["Ti", 0.2411, 0.4591, 0.8005], ["O", 0.2337, 0.0789, 0.8938], ["O", 0.4564, 0.4224, 0.9056], ["Nb", 0.2126, 0.6185, 0.511], ["O", 0.3163, 0.5257, 0.8576], ["O", 0.9263, 0.4955, 0.8245], ["O", 0.7768, 0.1128, 0.9632], ["O", 0.0652, 0.9107, 0.7798], ["O", 0.784, 0.2015, 0.7216], ["O", 0.1394, 0.7419, 0.4965], ["O", 0.0175, 0.005, 0.9342], ["O", 0.9366, 0.9715, 0.8344], ["O", 0.8394, 0.2916, 0.9126], ["O", 0.0672, 0.8868, 0.8814], ["O", 0.3409, 0.2066, 0.7048], ["Nb", 0.3845, 0.7041, 0.7494], ["O", 0.5322, 0.3423, 0.746], ["O", 0.5977, 0.7143, 0.9079], ["O", 0.9283, 0.9955, 0.4004], ["O", 0.7519, 0.0029, 0.4605], ["O", 0.5761, 0.006, 0.4002], ["O", 0.8171, 0.8802, 0.9706], ["O", 0.1928, 0.0949, 0.8217], ["O", 0.575, 0.0136, 0.8427], ["O", 0.298, 0.5968, 0.7174], ["O", 0.5942, 0.0116, 0.7447], ["O", 0.2506, 0.6709, 0.4027], ["O", 0.8847, 0.3786, 0.3829], ["O", 0.5499, 0.5555, 0.8331], ["Nb", 0.9291, 0.6061, 0.8665], ["O", 0.1355, 0.137, 0.992], ["Nb", 0.7521, 0.0017, 0.4158], ["O", 0.7216, 0.8355, 0.7694], ["O", 0.7491, 0.1753, 0.4027], ["O", 0.9958, 0.4859, 0.8972], ["O", 0.5133, 0.5725, 0.7604], ["O", 0.0088, 0.3035, 0.9621], ["Nb", 0.8559, 0.1107, 0.8238], ["Nb", 0.1947, 0.2064, 0.8571], ["Nb", 0.6245, 0.68, 0.8589], ["O", 0.1267, 0.5608, 0.5539], ["O", 0.6414, 0.7186, 0.6328], ["O", 0.6177, 0.624, 0.3819], ["O", 0.8588, 0.9705, 0.7244], ["O", 0.4436, 0.7497, 0.8628], ["O", 0.7403, 0.0523, 0.7946], ["O", 0.6715, 0.8116, 0.8347], ["Nb", 0.0012, 0.3244, 0.9116], ["O", 0.1298, 0.6322, 0.0005], ["O", 0.4018, 0.382, 0.9867], ["O", 0.935, 0.7186, 0.748], ["O", 0.5927, 0.3411, 0.8319], ["Nb", 0.9837, 0.8713, 0.7376], ["Ti", 0.6471, 0.051, 0.8847], ["Ti", 0.0611, 0.7523, 0.6568], ["O", 0.5902, 0.1732, 0.6852], ["O", 0.2474, 0.3395, 0.4051], ["O", 0.1722, 0.3558, 0.8302]]}, "structure_after_r2scan": {"lattice_angstrom": [[11.106, 0.0, 0.0], [0.0, 11.106, 0.0], [0.0, 0.0, 37.853]], "sites_fractional": [["Si", 0.0152, 0.0313, 0.3691], ["Ge", 0.2225, 0.2386, 0.3651], ["Si", 0.988, 0.4673, 0.3676], ["Ge", 0.2761, 0.7659, 0.3643], ["Si", 0.4876, 0.9652, 0.3686], ["Ge", 0.7768, 0.2649, 0.3664], ["Si", 0.5132, 0.5296, 0.3682], ["Ge", 0.721, 0.7381, 0.3663], ["Si", 0.1148, 0.371, 0.3263], ["Ge", 0.3839, 0.1228, 0.335], ["Si", 0.1181, 0.8794, 0.3342], ["Ge", 0.3843, 0.6267, 0.3265], ["Si", 0.6198, 0.3771, 0.3347], ["Ge", 0.8842, 0.1276, 0.3274], ["Si", 0.6146, 0.8703, 0.3269], ["Ge", 0.8816, 0.6246, 0.335], ["Si", 0.001, 0.2481, 0.2903], ["Ge", 0.248, 0.0017, 0.2961], ["Si", 0.0026, 0.7503, 0.296], ["Ge", 0.2465, 0.4999, 0.2933], ["Si", 0.5033, 0.2503, 0.2961], ["Ge", 0.7468, 0.0001, 0.2937], ["Si", 0.5023, 0.7492, 0.2902], ["Ge", 0.7476, 0.5011, 0.2963], ["Si", 0.1223, 0.125, 0.2567], ["Ge", 0.3778, 0.375, 0.2567], ["Si", 0.1223, 0.625, 0.2567], ["Ge", 0.3778, 0.875, 0.2567], ["Si", 0.6223, 0.125, 0.2567], ["Ge", 0.8778, 0.375, 0.2567], ["Si", 0.6223, 0.625, 0.2567], ["Ge", 0.8778, 0.875, 0.2567], ["Si", 0.0027, 0.0, 0.2201], ["Ge", 0.2472, 0.25, 0.2201], ["Si", 0.0027, 0.5, 0.2201], ["Ge", 0.2472, 0.75, 0.2201], ["Si", 0.5027, 0.0, 0.2201], ["Ge", 0.7472, 0.25, 0.2201], ["Si", 0.5027, 0.5, 0.2201], ["Ge", 0.7472, 0.75, 0.2201], ["Si", 0.1223, 0.375, 0.1834], ["Ge", 0.3778, 0.125, 0.1834], ["Si", 0.1223, 0.875, 0.1834], ["Ge", 0.3778, 0.625, 0.1834], ["Si", 0.6223, 0.375, 0.1834], ["Ge", 0.8778, 0.125, 0.1834], ["Si", 0.6223, 0.875, 0.1834], ["Ge", 0.8778, 0.625, 0.1834], ["Si", 0.0027, 0.25, 0.1467], ["Ge", 0.2472, 0.0, 0.1467], ["Si", 0.0027, 0.75, 0.1467], ["Ge", 0.2472, 0.5, 0.1467], ["Si", 0.5027, 0.25, 0.1467], ["Ge", 0.7472, 0.0, 0.1467], ["Si", 0.5027, 0.75, 0.1467], ["Ge", 0.7472, 0.5, 0.1467], ["Si", 0.1223, 0.125, 0.11], ["Ge", 0.3778, 0.375, 0.11], ["Si", 0.1223, 0.625, 0.11], ["Ge", 0.3778, 0.875, 0.11], ["Si", 0.6223, 0.125, 0.11], ["Ge", 0.8778, 0.375, 0.11], ["Si", 0.6223, 0.625, 0.11], ["Ge", 0.8778, 0.875, 0.11], ["Si", 0.9987, 0.0029, 0.0746], ["Ge", 0.2476, 0.2497, 0.074], ["Si", 0.9991, 0.5028, 0.0713], ["Ge", 0.2495, 0.7475, 0.0735], ["Si", 0.5045, 0.9994, 0.0731], ["Ge", 0.7439, 0.2511, 0.0727], ["Si", 0.5024, 0.4997, 0.0746], ["Ge", 0.7539, 0.7463, 0.0705], ["Si", 0.1241, 0.3744, 0.037], ["Ge", 0.3807, 0.1268, 0.0377], ["Si", 0.1095, 0.8668, 0.0404], ["Ge", 0.3839, 0.624, 0.0367], ["Si", 0.5955, 0.3579, 0.0386], ["Ge", 0.8844, 0.1316, 0.0361], ["Si", 0.6218, 0.8748, 0.0354], ["Ge", 0.8768, 0.6174, 0.0284], ["Si", 0.0335, 0.2314, 0.9997], ["Ge", 0.2245, 0.0108, 0.01], ["Si", 0.0367, 0.7312, 0.997], ["Ge", 0.2431, 0.508, 0.0009], ["Si", 0.4549, 0.2519, 0.9926], ["Ge", 0.7659, 0.9926, 0.0004], ["Si", 0.5318, 0.7201, 0.0015], ["Ge", 0.7103, 0.4867, 0.001], ["O", 0.3658, 0.2006, 0.9572], ["O", 0.2452, 0.5122, 0.4663], ["O", 0.7204, 0.514, 0.7816], ["O", 0.894, 0.6822, 0.6477], ["O", 0.3058, 0.654, 0.5475], ["O", 0.749, 0.8261, 0.4033], ["Nb", 0.7031, 0.9953, 0.7068], ["O", 0.0721, 0.7739, 0.6967], ["O", 0.2981, 0.4937, 0.6178], ["O", 0.2751, 0.7785, 0.9191], ["Nb", 0.5983, 0.887, 0.7969], ["O", 0.7232, 0.2766, 0.7717], ["O", 0.1929, 0.3139, 0.6795], ["O", 0.7408, 0.6242, 0.7101], ["O", 0.7362, 0.5472, 0.8721], ["O", 0.6223, 0.6169, 0.9868], ["O", 0.8948, 0.7054, 0.9017], ["O", 0.1628, 0.6306, 0.8516], ["O", 0.1385, 0.7153, 0.6122], ["Nb", 0.8763, 0.2327, 0.7511], ["O", 0.2399, 0.3213, 0.7507], ["O", 0.2325, 0.4733, 0.9537], ["O", 0.1197, 0.1261, 0.3812], ["O", 0.6973, 0.874, 0.671], ["Nb", 0.4482, 0.3469, 0.8516], ["O", 0.7707, 0.0979, 0.8593], ["O", 0.4949, 0.9437, 0.9054], ["Nb", 0.7047, 0.2315, 0.943], ["O", 0.4683, 0.787, 0.9677], ["Nb", 0.318, 0.6256, 0.8353], ["O", 0.2146, 0.0566, 0.7511], ["Nb", 0.2695, 0.9296, 0.7806], ["O", 0.5222, 0.6991, 0.7171], ["O", 0.7389, 0.917, 0.9032], ["Nb", 0.8728, 0.8583, 0.9276], ["O", 0.0334, 0.175, 0.8696], ["O", 0.9405, 0.1623, 0.7913], ["O", 0.2517, 0.7896, 0.8161], ["O", 0.4285, 0.9556, 0.7866], ["O", 0.0362, 0.7923, 0.9569], ["Nb", 0.9391, 0.5128, 0.7874], ["O", 0.1919, 0.28, 0.9067], ["O", 0.2456, 0.9433, 0.9671], ["O", 0.3681, 0.2004, 0.8587], ["O", 0.6082, 0.1739, 0.9043], ["O", 0.416, 0.3452, 0.7984], ["Nb", 0.2494, 0.5026, 0.415], ["O", 0.3149, 0.5807, 0.7859], ["Nb", 0.084, 0.7913, 0.8344], ["Nb", 0.2188, 0.5967, 0.5866], ["Nb", 0.4828, 0.2249, 0.6957], ["O", 0.9156, 0.3979, 0.7501], ["O", 0.9533, 0.6657, 0.829], ["Nb", 0.1905, 0.1998, 0.723], ["O", 0.2975, 0.7979, 0.7461], ["O", 0.5106, 0.7341, 0.782], ["O", 0.5819, 0.2028, 0.9766], ["O", 0.1159, 0.5405, 0.662], ["Nb", 0.5882, 0.3779, 0.7816], ["O", 0.0252, 0.1953, 0.7222], ["Nb", 0.6519, 0.6448, 0.7534], ["Nb", 0.7333, 0.705, 0.6659], ["Nb", 0.2743, 0.4499, 0.6686], ["Nb", 0.3218, 0.345, 0.9349], ["O", 0.7294, 0.3922, 0.9611], ["O", 0.4311, 0.3592, 0.6693], ["O", 0.3807, 0.8744, 0.3815], ["Nb", 0.1588, 0.9023, 0.9276], ["O", 0.099, 0.4826, 0.7899], ["O", 0.0814, 0.5066, 0.3988], ["O", 0.4186, 0.4954, 0.3997], ["Nb", 0.4447, 0.796, 0.9185], ["Ti", 0.24, 0.3853, 0.7979], ["O", 0.2168, 0.0299, 0.8985], ["O", 0.4411, 0.3948, 0.901], ["Nb", 0.1993, 0.5927, 0.509], ["O", 0.2976, 0.451, 0.8452], ["O", 0.8968, 0.4478, 0.8304], ["O", 0.7755, 0.0924, 0.9613], ["O", 0.0752, 0.8609, 0.7765], ["O", 0.7975, 0.1351, 0.7171], ["O", 0.1109, 0.7098, 0.4978], ["O", 0.988, 0.9747, 0.921], ["O", 0.949, 0.9103, 0.8356], ["O", 0.8435, 0.2548, 0.9089], ["O", 0.1039, 0.8314, 0.8786], ["O", 0.3415, 0.1418, 0.6981], ["Nb", 0.3867, 0.6543, 0.7427], ["O", 0.5252, 0.28, 0.7392], ["O", 0.5776, 0.6864, 0.9113], ["O", 0.9273, 0.9928, 0.4003], ["O", 0.7496, 0.0009, 0.4604], ["O", 0.5752, 0.0066, 0.3995], ["O", 0.8165, 0.8631, 0.9743], ["O", 0.1994, 0.0144, 0.825], ["O", 0.5717, 0.9841, 0.8379], ["O", 0.3105, 0.5547, 0.7064], ["O", 0.61, 0.9545, 0.7432], ["O", 0.2507, 0.6679, 0.4015], ["O", 0.8838, 0.3776, 0.3816], ["O", 0.5022, 0.5361, 0.8371], ["Nb", 0.9011, 0.5698, 0.8706], ["O", 0.1249, 0.1221, 0.992], ["Nb", 0.7511, 0.0008, 0.4156], ["O", 0.7256, 0.7755, 0.7735], ["O", 0.7503, 0.1756, 0.4033], ["O", 0.9897, 0.4547, 0.897], ["O", 0.5188, 0.5137, 0.7554], ["O", 0.0068, 0.2842, 0.9598], ["Nb", 0.8682, 0.0486, 0.8244], ["Nb", 0.2008, 0.1372, 0.8591], ["Nb", 0.5961, 0.6466, 0.863], ["O", 0.1242, 0.5203, 0.5523], ["O", 0.6329, 0.6374, 0.6381], ["O", 0.6163, 0.6226, 0.3812], ["O", 0.8605, 0.9018, 0.7233], ["O", 0.4194, 0.7205, 0.8665], ["O", 0.7504, 0.9899, 0.796], ["O", 0.6523, 0.7721, 0.8374], ["Nb", 0.0033, 0.2893, 0.9091], ["O", 0.1396, 0.6318, 0.9958], ["O", 0.4098, 0.3892, 0.9828], ["O", 0.9371, 0.6571, 0.7558], ["O", 0.6037, 0.3294, 0.8316], ["Nb", 0.984, 0.8046, 0.7384], ["Ti", 0.6307, 0.0265, 0.8822], ["Ti", 0.0544, 0.684, 0.6553], ["O", 0.5962, 0.1092, 0.681], ["O", 0.2469, 0.3356, 0.4027], ["O", 0.1809, 0.2623, 0.8194]]}, "definitions": "The barrier for holes is the channel's valence edge less the insulator's, and that for electrons is the insulator's conduction edge less the channel's. By our own rule, the glass's valence edge passes over one filled level for every 20 anions, which in oxides usually puts it 0.2 to 0.7 eV under the highest, and with nitrogen can put it further. Its conduction edge passes over up to as many empty levels that are spread over fewer than ten atoms.", "run_times": ["r²SCAN and HSE06 on the channel's crystal in our DFT code (8 atoms): 40 s on 16 vCPUs (AMD EPYC).", "melt, quench and vibrations of the glass with PET-MAD, 6 runs (100 atoms): 1,045 to 1,788 s each on 4 vCPUs (Intel Xeon).", "r²SCAN relaxation of the glass in our DFT code, 6 runs (100 atoms): 202 to 709 s each on 16 vCPUs (AMD EPYC, Intel Xeon).", "levels of the glass in our DFT code, once with HSE06 and twice with dielectric-dependent PBE0, 6 runs (100 atoms): 362 to 829 s each on 16 vCPUs (AMD EPYC, Intel Xeon).", "melt and quench of the insulator on the channel with PET-MAD, 10 runs (218 atoms): 491 to 1,138 s each on 16 vCPUs (AMD EPYC, Intel Xeon).", "r²SCAN relaxation of the stack in our DFT code, 10 runs (218 atoms): 275 to 552 s each on 16 vCPUs (AMD EPYC, Intel Xeon)."]}